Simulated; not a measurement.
{"formula": "La5AgPb3", "space_group": "P6_3/mcm", "property": "phonon spectrum", "method": {"name": "harmonic phonons by finite displacements in r²SCAN", "program": "Our DFT code for the forces and phonopy 4.13 for the interpolation, with our own scripts for the force constants and sums", "known_error": "In our tests of r²SCAN, 11 of 136 crystals with a measured structure had an imaginary mode, and in 7 crystals whose lowest mode was at 20i to 73i cm⁻¹, VASP's lay within 9 cm⁻¹ of it."}, "notes": ["The force constants are from frozen waves at 4 distinct wavevectors, on a superlattice that is at least 13 Å across.", "The electrons are smeared by 0.15 eV, which weakens any anomaly that comes from the Fermi surface.", "The zone's boundary is listed only where a wave doubles the cell.", "The k-points can move a metal's low modes far: in our tests a denser mesh raised one by half in one metal, and made a large imaginary one real in another.", "The spectrum is that of this magnetic state, and weak moments that the real metal lacks could hide an instability.", "The dispersion's lines are in the reciprocal axes of the conventional cell, and run from Γ up to the wave that doubles the primitive cell. A point with * is interpolated, which is least sure for the lowest branches, and can make a real mode imaginary.", "A negative frequency is an imaginary one.", "The vibrations are calculated without spin–orbit coupling, which can shift them with such heavy atoms.", "The remaining notes are on the crystal's structure and ground state.", "r²SCAN can give a metal moments that are too large, or that the real one lacks, and can choose the wrong order."], "caution": "Some of these results are doubtful; see the notes after them.", "structure": {"cell": {"a": 9.856, "c": 6.973}, "sites": [["La", "4d", "1/3", "2/3", 0], ["La", "6g", 0.2739, 0, 0.25], ["Ag", "2b", 0, 0, 0], ["Pb", "6g", 0.6232, 0, 0.25]], "relaxed_in": "r²SCAN", "starting_structure": "a calculated one from the Materials Project"}, "values": {"has_imaginary_modes": true, "most_imaginary_frequency_cm-1": -30, "most_imaginary_at": "Γ", "highest_frequency_cm-1": 117, "optical_frequencies_at_gamma_cm-1": [-30, 37, 37, 38, 43, 43, 44, 44, 45, 49, 49, 52, 57, 57, 58, 59, 59, 59, 59, 62, 67, 67, 67, 67, 69, 70, 73, 73, 74, 81, 81, 84, 86, 86, 92, 92, 92, 93, 93, 100, 100, 105, 105, 107, 110, 112, 112, 113, 115, 115, 116], "frequencies_at_zone_boundary_cm-1": {"M": [-30, 11, 25, 27, 33, 34, 38, 38, 41, 43, 44, 49, 50, 52, 55, 55, 56, 56, 58, 60, 62, 62, 66, 69, 69, 70, 70, 72, 73, 74, 74, 77, 78, 80, 80, 81, 83, 85, 86, 95, 96, 96, 97, 102, 103, 103, 108, 109, 111, 112, 115, 115, 115, 115], "A": [14, 14, 28, 28, 28, 28, 43, 43, 43, 43, 49, 49, 51, 51, 51, 51, 58, 58, 66, 66, 66, 66, 68, 68, 69, 69, 71, 71, 76, 76, 76, 76, 77, 77, 77, 77, 78, 78, 91, 91, 91, 91, 105, 105, 105, 105, 113, 113, 114, 114, 114, 114, 117, 117], "L": [21, 21, 29, 29, 34, 34, 41, 41, 44, 44, 48, 48, 50, 50, 56, 56, 57, 57, 60, 60, 65, 65, 67, 67, 68, 68, 69, 69, 75, 75, 77, 77, 80, 80, 82, 82, 83, 83, 87, 87, 90, 90, 104, 104, 105, 105, 107, 107, 112, 112, 117, 117, 117, 117]}, "dispersion_cm-1": {"(ζ, 0, 0)": {"ζ = 0": [-30, 0, 0, 0, 37, 37, 38, 43, 43, 43, 43, 45, 49, 49, 52, 57, 57, 58, 59, 59, 59, 59, 62, 67, 67, 67, 67, 69, 70, 73, 73, 74, 81, 81, 84, 86, 86, 92, 92, 92, 93, 93, 100, 100, 105, 105, 107, 110, 112, 112, 113, 115, 115, 116], "ζ = 1/4*": [-30, 16, 17, 28, 32, 34, 37, 38, 40, 43, 44, 46, 49, 51, 51, 53, 57, 58, 58, 60, 63, 64, 66, 66, 67, 68, 70, 70, 73, 73, 74, 75, 78, 82, 83, 83, 84, 88, 90, 94, 95, 95, 97, 101, 103, 106, 107, 111, 111, 112, 114, 115, 115, 115], "ζ = 1/2": [-30, 11, 25, 27, 33, 34, 38, 38, 41, 43, 44, 49, 50, 52, 55, 55, 56, 56, 58, 60, 62, 62, 66, 69, 69, 70, 70, 72, 73, 74, 74, 77, 78, 80, 80, 81, 83, 85, 86, 95, 96, 96, 97, 102, 103, 103, 108, 109, 111, 112, 115, 115, 115, 115]}, "(ζ, ζ, 0)": {"ζ = 0": [-30, 0, 0, 0, 37, 37, 38, 43, 43, 43, 43, 45, 49, 49, 52, 57, 57, 58, 59, 59, 59, 59, 62, 67, 67, 67, 67, 69, 70, 73, 73, 74, 81, 81, 84, 86, 86, 92, 92, 92, 93, 93, 100, 100, 105, 105, 107, 110, 112, 112, 113, 115, 115, 116], "ζ = 1/3*": [-28, 17, 17, 30, 35, 35, 39, 40, 40, 42, 45, 45, 46, 46, 54, 54, 54, 59, 62, 62, 66, 68, 68, 69, 70, 70, 71, 72, 72, 72, 76, 76, 78, 78, 78, 79, 82, 84, 84, 96, 96, 96, 100, 100, 105, 105, 107, 108, 110, 112, 114, 114, 115, 115], "ζ = 1/2": [-30, 11, 25, 27, 33, 34, 38, 38, 41, 43, 44, 49, 50, 52, 55, 55, 56, 56, 58, 60, 62, 62, 66, 69, 69, 70, 70, 72, 73, 74, 74, 77, 78, 80, 80, 81, 83, 85, 86, 95, 96, 96, 97, 102, 103, 103, 108, 109, 111, 112, 115, 115, 115, 115]}, "(0, 0, ζ)": {"ζ = 0": [-30, 0, 0, 0, 37, 37, 38, 43, 43, 43, 43, 45, 49, 49, 52, 57, 57, 58, 59, 59, 59, 59, 62, 67, 67, 67, 67, 69, 70, 73, 73, 74, 81, 81, 84, 86, 86, 92, 92, 92, 93, 93, 100, 100, 105, 105, 107, 110, 112, 112, 113, 115, 115, 116], "ζ = 1/4*": [-24, 18, 18, 28, 36, 36, 38, 38, 46, 46, 46, 46, 48, 48, 51, 54, 56, 56, 61, 61, 63, 65, 65, 67, 68, 68, 68, 69, 70, 73, 73, 74, 81, 82, 82, 83, 83, 86, 91, 91, 92, 92, 102, 102, 106, 106, 110, 113, 113, 113, 114, 115, 115, 117], "ζ = 1/2": [14, 14, 28, 28, 28, 28, 43, 43, 43, 43, 49, 49, 51, 51, 51, 51, 58, 58, 66, 66, 66, 66, 68, 68, 69, 69, 71, 71, 76, 76, 76, 76, 77, 77, 77, 77, 78, 78, 91, 91, 91, 91, 105, 105, 105, 105, 113, 113, 114, 114, 114, 114, 117, 117]}}, "density_of_states": {"bin_width_cm-1": 10, "percent_of_modes": [0, 1, 4, 6, 11, 11, 13, 15, 11, 5, 10, 12], "percent_imaginary": 1.5}, "mean_frequency_cm-1": null, "zero_point_energy_meV_per_atom": null, "vibrational_entropy_J_per_K_mol_atoms": null, "isochoric_heat_capacity_J_per_K_mol_atoms": null}, "ground_state": {"method": "r²SCAN", "program": "our DFT code", "energy_above_hull_meV_per_atom": 19, "magnetic_order": "ferromagnetic"}, "notes_on_the_results": {"notes": ["Those differ slightly, which adds to the error of any difference between the runs, and can by itself fail a check.", "The imaginary modes weren't calculated again with more k-points, although too few can make one where the bands are steep.", "There are imaginary modes at 2 of the 4 wavevectors that were calculated. The lowest calculated mode is 30i cm⁻¹ at Γ. It has 64% of its kinetic energy on Ag and 30% on La. Ag moves furthest. So in r²SCAN the crystal would distort at 0 K, but that functional can invent such a mode in a magnetic metal. In our test it gave a stable ferromagnet (hcp Co) a mode of about 250i cm⁻¹ in two codes, where PBEsol has a real one at 266 cm⁻¹.", "The sums over the modes don't count as values, since they need every mode to be real. With every imaginary mode, which is 1.5% of all, taken as a real one of the same size, the sums over the zone give a mean frequency of 72 cm⁻¹, a zero-point energy of 13.3 meV per atom, and at 298 K an entropy of 53.8 and a heat capacity of 24.7 J/(K·mol of atoms).", "The forces are those of its calculated ferromagnetic order at 0 K."]}, "run_times": {"this_property": ["Our DFT code, r²SCAN single point (18 atoms, 288 k-points, spin-polarised): 87 s on 16 vCPUs (Intel Xeon).", "Our DFT code, r²SCAN single point, 18 runs (36 atoms, 144 k-points, spin-polarised): 11 to 31 min each on 32 vCPUs (Intel Xeon), summing to 4.2 h.", "Our DFT code, r²SCAN single point, 8 runs (18 atoms, 288 k-points, spin-polarised): 10 to 26 min each on 16 vCPUs, summing to 2.9 h.", "Our DFT code, r²SCAN single point, 3 runs (36 atoms, 144 k-points, spin-polarised): 31 to 40 min each on 32 vCPUs (Intel Xeon), summing to 1.7 h.", "phonopy, phonon spectrum and thermal properties from given force constants (18 atoms): 2 s on 4 vCPUs (Intel Xeon).", "phonopy, phonon density of states from given force constants (18 atoms): 3 s on 4 vCPUs (Intel Xeon).", "phonopy, phonon dispersion from given force constants (18 atoms): 2 s on 4 vCPUs (Intel Xeon).", "Together these used 237 vCPU-hours."]}}